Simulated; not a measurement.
{"formula": "SrAu3Ge", "space_group": "I4mm", "property": "Bader charges", "method": {"name": "r²SCAN, with Bader's analysis of the density", "program": "our DFT code", "known_error": "In our tests on over 100 crystals, our DFT code's and VASP's mean charges of an element differed by 0.01 e in the median, and by about 0.3 e at most, in perchlorates, where our DFT code's match a calculation with all the electrons."}, "notes": ["A Bader charge is not an oxidation state: in a salt it's usually smaller, and in an alloy it also counts how the atoms share the space.", "Our own script averages the atoms' charges, and gives any maximum of the density on a bond between two like atoms of a non-metal or metalloid to those atoms.", "Electrons between the atoms, as in an electride, count as an atom's unless the density has a maximum there.", "The values leave out spin–orbit coupling."], "caution": "The crystal's structure or ground state is in some doubt; see the notes after the results.", "values": {"mean_charges_e": {"Sr": 1.5, "Au": -0.6, "Ge": 0.31}, "mean_basin_volumes_Å3": {"Sr": 19.0, "Au": 25.1, "Ge": 16.9}}, "structure": {"cell": {"a": 4.696, "c": 10.099}, "sites": [["Sr", "2a", 0, 0, 0], ["Au", "2a", 0, 0, 0.3989], ["Au", "4b", 0, 0.5, 0.2427], ["Ge", "2a", 0, 0, 0.6444]], "relaxed_in": "r²SCAN", "starting_structure": "a guess, made by putting other elements into another crystal's structure, and relaxing or resizing it with learned potentials"}, "ground_state": {"method": "r²SCAN", "program": "our DFT code", "energy_above_hull_meV_per_atom": 19, "magnetic_order": "none"}, "notes_on_the_results": {"notes": ["The remaining notes are on the crystal's structure and ground state.", "The crystal lies 19 meV per atom above another structure of this formula, a measured one (COD 4117645) in space group P4/nmm."]}, "run_times": {"this_property": ["Our DFT code, r²SCAN single point with Bader charges (5 atoms, 864 k-points): 24 s on 4 vCPUs (AMD EPYC)."]}}